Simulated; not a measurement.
{"formula": "Pd2Tl", "space_group": "Pnma", "property": "orbital make-up of the electronic states", "method": {"name": "r²SCAN, with Löwdin's projections of the states", "program": "our DFT code", "known_error": "In our tests on 61 crystals, our DFT code and VASP agreed within 0.05 eV on a centre and 1 point on a share nine times in ten, but another choice of orbitals often changes a share by 10 to 60% of itself, and typically moves a centre by 0.1 eV, or by 0.3 for an early metal's d and 0.7 for a metal's p."}, "notes": ["Our DFT code projects the states on free atoms' orbitals, made orthogonal by Löwdin's method, and our own script averages over energy, so counts and shares are approximate.", "A shell's centre is the mean energy of the middle 80% of its filled states, over all its element's atoms, and its marks are the means around their 10% and 90% points. Its count includes its share of the bonds, so a formally empty shell has one too.", "Energies are from the Fermi level, and states are counted down to −12 eV, or −17 for Tl 6s and Tl 6p. A shell may have gaps between its marks, so its centre is a mean and needn't be a level. Weight in a distant band can pull a mark far out, and the centre too.", "Densities of states are of both spins, and are converged to about 5%, except beside narrow peaks and in dips. Those at the Fermi level are averaged over about 0.1 eV, so beside a steep edge they take in its tail.", "The rest of the states lies in shells that aren't named, such as most elements' outer s, or in no orbital, as between the atoms. Most metals' empty p shells aren't projected on, so their neighbours' counts and shares take in part of that weight.", "These states are calculated without spin–orbit coupling, which would split Tl 6p."], "structure": {"cell": {"a": 5.825, "b": 4.226, "c": 8.464}, "sites": [["Pd", "4c", 0.0807, 0.25, 0.2325], ["Pd", "4c", 0.1481, 0.25, 0.5735], ["Tl", "4c", 0.1738, 0.25, 0.8994]], "relaxed_in": "r²SCAN", "starting_structure": "a calculated one from the Materials Project"}, "values": {"filled_shells": {"Pd 4d": {"electrons_per_atom": 9.4, "centre_eV": -2.56, "lower_mark_eV": -4.1, "upper_mark_eV": -1.2}, "Tl 6s": {"electrons_per_atom": 1.3, "centre_eV": -7.1, "lower_mark_eV": -8.9, "upper_mark_eV": -1.8}, "Tl 6p": {"electrons_per_atom": 1.8, "centre_eV": -3.44, "lower_mark_eV": -6.6, "upper_mark_eV": -0.7}}, "states_at_the_fermi_level_per_eV_per_atom": 0.42, "mean_states_per_eV_per_atom_in_ranges_from_the_fermi_level": {"−1.5 to 0 eV": 0.89, "−0.3 to 0 eV": 0.47, "0 to 0.3 eV": 0.36, "0 to 1.5 eV": 0.32}, "shares_at_the_fermi_level_percent": {"Pd 4d": 50, "Tl 6p": 30, "Tl 6s": 8, "the rest": 11}, "states_at_the_fermi_level_per_eV_per_atom_of_its_element": {"Pd 4d": 0.31, "Tl 6s": 0.1, "Tl 6p": 0.38}}, "ground_state": {"method": "r²SCAN", "program": "our DFT code", "energy_above_hull_meV_per_atom": 21, "magnetic_order": "none"}, "notes_on_the_results": {"notes": ["Within 1.5 eV of the Fermi level the density of states, per eV and atom and averaged over about 0.1 eV, is highest (2.58) at −1.45 eV. Within 1.5 eV of the Fermi level it is lowest (0.22) at +0.55 eV."]}, "run_times": {"this_property": ["Our DFT code, r²SCAN single point with density of states (12 atoms, 270 k-points, 1,408-point k-mesh for the density of states): 37 s on 16 vCPUs (AMD EPYC)."]}}